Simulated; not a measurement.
{"property": "hyperfine couplings of a paramagnetic defect, as ESR and ENDOR would see them", "host": "rutile GeO₂", "formula": "GeO2", "defect": "Fe on a site of Ge", "symbol": "Fe_Ge", "charge": 1, "spin_S": "3/2", "method": "Every coupling is calculated by DFT, and not measured, in the plane-wave PAW program VASP 6.6.1 (a patched build), with the tensors as in Szász, Hornos, Marsman and Gali (Phys. Rev. B 88, 075202). Each is under its method's name: the screened hybrid HSE06; DD-PBE0, an unscreened hybrid with a share of 1/ε∞ = 0.249 of exact exchange (with ε∞ from r²SCAN in our DFT code); the meta-GGA r²SCAN; or the GGA PBEsol. With less exact exchange a trapped carrier tends to spread further. The cell has 144 sites, on r²SCAN's lattice from our DFT code, with the Γ point alone, a cutoff of 400 eV and the PAW files Fe_pv, Ge_d_GW and O. The starting structure and the spin came from an earlier search over sites, shapes and spins, in r²SCAN and HSE06 in our DFT code. HSE06 relaxed it at that spin, aiming at forces under 0.05 eV/Å. Each method was then made self-consistent at that one structure and spin, from HSE06's orbitals. The contact term includes VASP's perturbative term for the core's polarisation at Fe and O, which VASP finds with a GGA's potential in every method. It leaves out the frozen core's polarisation at Ge. No zero-field splitting is given, since this method can't give one for spins on heavier atoms or on separate anions. The calculation is scalar-relativistic, with no spin–orbit coupling, and so has no g shift and no orbital term. It has no vibrations either. Nuclear spins, moments and abundances are from EasySpin's table, after Stone (IAEA INDC(NDS)-0658 and 0650).", "lab_check": "For transition-metal guests' own nuclei, the method missed its check against 28 measured couplings: HSE06's median error in a coupling's size was 39%, with 8 within 30%. DD-PBE0's was 39%, r²SCAN's 51% and PBEsol's 48%. Even the 16 d³ and d⁵ ions of V to Fe, which have little orbital moment, were all too small in size in HSE06, by 30 to 57%. The 5 d⁷ and d⁸ ions of Co, Ni and Cu, whose orbital term is left out, were all too large, by 15 to 216%. For nuclei other than transition-metal guests' own, the method passed its check against 73 measured couplings of 45 centres: HSE06's median error in a coupling's size was 7%, with 65 within 30%. DD-PBE0's was 7%, r²SCAN's 10% and PBEsol's 19%. HSE06's median error in 16 measured quadrupole couplings' sizes was 8%, and 58 of 71 centres had the point group of their source's model. Signs weren't checked, and many of the measured values were read from abstracts or from others' tables. Another 8 measured centres have no finished calculation.", "known_error": "In tests in HSE06 on a few centres, the largest coupling of the atom with the most spin changed by up to 7% in a cell twice as large (5 centres, in SiC, AlN, Si₃N₄ and HfO₂), by up to 3% with a higher cutoff and finer grids (9 centres), and by under 1% when relaxed further (10). In the first two of those tests, weaker couplings changed by up to 11% and 6%. All of those were at the Γ point. For five more centres in smaller cells of InGaZnO₄, In₂O₃ and ZnO, three of them at a mean-value point, the higher cutoff and finer grids changed none by over 4%. In narrower gaps the spin reaches further, and the errors are larger: for Se⁺ in Si, in PBEsol, 512 sites on a mesh changed the nearest Si's coupling by about 20%, and a weaker one by over a factor of two. Each PAW file was tested on a few small radicals or free ions, against all-electron X2C in PySCF in the same functional, with the coupling's operator by our own code. Each isotope below has VASP's error in a for the worst test with s-like spin, and for the worst with pure p or d spin, whose a comes from polarisation alone, where there was such a test. Those errors are percentages of the all-electron HSE06 value, and a positive one lies on the side away from zero. With p or d spin, much of r²SCAN's and PBEsol's difference from HSE06 in a is this error in the core's treatment, so b and the atoms' spins compare the functionals more fairly. The field gradients weren't tested in that way. Quadrupole couplings of B, Zn, Ga, Ge and In may be somewhat off. Searching 47 defects again, with three times the random moves, found a state that was over 0.1 eV lower at 5 of their 154 stable charges (3%), all in oxides.", "definitions": "Couplings are for H = S·A·I, with the state's whole spin S, and include the sign of the isotope's magnetic moment. The isotropic part a is the contact term. The axial part b is half of the dipolar principal value of largest size, so an axial tensor has a + 2b along its axis and a − b across it. At g = 2, 28.0 MHz splits a line by 1 mT. Vzz is the electric field gradient's principal value of largest size, and η is |Vxx − Vyy|/|Vzz|. In the methods other than HSE06, b and Vzz are from the principal values whose axes lie nearest to HSE06's. An atom's spin is the net spin, in electrons, of all the space that is nearer to it than to any other atom, so a vacancy's is shared among its neighbours. The parts by angular momentum are those within its PAW sphere, which misses much of a diffuse orbital and can take in some of a neighbour's. Places are in Å from the defect's middle. They and the axes are in the Cartesian frame of the primitive cell below. A small v is a vacancy.", "notes": ["In PBEsol a level is partly filled, or a filled one lies above an empty one, so there the state isn't a gapped ground state at this spin.", "Spin lies in the d shell of Fe. Except in high-spin d⁵ and octahedral d³, the missing orbital term can change its couplings by up to a factor of three, or even their sign."], "structure_in_HSE06": {"in_words": "One Fe lies on a 6-fold site of Ge, with 6 O at 1.84 to 1.88 Å.", "atoms_as_element_x_y_z_spin": ["Fe 0.00 0.00 0.00 2.87", "O -0.84 -0.84 1.40 0.04", "O -0.84 -0.84 -1.40 0.04", "O 0.84 0.84 -1.40 0.04", "O 0.84 0.84 1.40 0.04", "O 1.33 -1.33 0.00 -0.02", "O -1.33 1.33 0.00 -0.02"]}, "spin_on_all_atoms_by_element": {"HSE06": {"Fe": 2.87, "Ge": 0.03, "O": 0.1}, "DD-PBE0": {"Fe": 2.86, "Ge": 0.03, "O": 0.11}, "r²SCAN": {"Fe": 2.51, "Ge": 0.02, "O": 0.47}, "PBEsol": {"Fe": 2.01, "Ge": 0.0, "O": 1.0}}, "isotopes": {"⁵⁷Fe": {"I": "1/2", "γ/2π_MHz/T": 1.379, "natural_abundance_percent": 2.119, "tests_on_radicals": {"with pure d spin": {"all_electron_a_in_HSE06_MHz": -40.0, "VASP's_error_percent": {"HSE06": -3, "r²SCAN": 23, "PBEsol": 2}}}}, "¹⁷O": {"I": "5/2", "γ/2π_MHz/T": -5.774, "Q_barn": -0.0256, "natural_abundance_percent": 0.038, "tests_on_radicals": {"with s-like spin": {"all_electron_a_in_HSE06_MHz": -275, "VASP's_error_percent": {"HSE06": 3, "r²SCAN": 15, "PBEsol": 6}}, "with pure p spin": {"all_electron_a_in_HSE06_MHz": -58.8, "VASP's_error_percent": {"HSE06": 5, "r²SCAN": 69, "PBEsol": 19}}, "VASP's_error_in_b_in_HSE06_percent": 2}}, "⁷³Ge": {"I": "9/2", "γ/2π_MHz/T": -1.49, "Q_barn": -0.19, "natural_abundance_percent": 7.73, "tests_on_radicals": {"with s-like spin": {"all_electron_a_in_HSE06_MHz": -209, "VASP's_error_percent": {"HSE06": -3, "r²SCAN": -4, "PBEsol": 0}}, "with pure p spin": {"all_electron_a_in_HSE06_MHz": -60.2, "VASP's_error_percent": {"HSE06": -12, "r²SCAN": -18, "PBEsol": 1}}, "VASP's_error_in_b_in_HSE06_percent": -1}}}, "about_the_shells": "No symmetry was imposed on the runs. The approximate point group has those of the crystal's operations that keep the nearby atoms within 0.07 Å (0.2 Å in a flexible network, if its bonds match), and the main spins and their couplings within 15%, in HSE06 or on a mesh if one was run. Spins and tensors are averaged over it, since the supercell and its k-point often have less symmetry than the defect. Where they split like nuclei by more than that, the group found is too low. A shell is the nuclei of one element that lie about as far from the defect's middle and whose principal values match within about 5% of the largest, by symmetry or by chance. Its values are their mean, and its place, neighbours and axis are those of one of them. Only the defect's own atoms, those with the most spin and the most strongly coupled are given, and none that lies nearly as close to the defect's image in the next cell. The values are for one frozen structure, whose spin can be gathered on fewer atoms than ESR finds. A real centre that hops or tunnels between like distortions shows their average, and one on another of the host's sites may differ.", "approximate_point_group": "D2h", "shells": [{"nucleus": "⁵⁷Fe", "count": 1, "role": "the defect's own and the one with the most spin in HSE06", "place_Å": "0.00 0.00 0.00", "neighbours": "6 O at 1.84 to 1.88 Å", "spin_on_each_atom": {"HSE06": 2.872, "DD-PBE0": 2.863, "r²SCAN": 2.513, "PBEsol": 2.007}, "spin_in_its_sphere_in_HSE06": {"s": 0.016, "p": 0.031, "d": 2.811}, "isotropic_a_MHz": {"HSE06": -14.3, "DD-PBE0": -14.4, "r²SCAN": -11.8, "PBEsol": -11.9}, "core's_part_of_a_in_HSE06_MHz": -32.8, "axial_b_MHz": {"HSE06": 0.89, "DD-PBE0": 0.9, "r²SCAN": 0.9, "PBEsol": -0.57}, "principal_values_in_HSE06_MHz": [-15.6, -14.8, -12.5], "axis_of_b_in_HSE06": "0.71 0.71 0.00"}, {"nucleus": "¹⁷O", "count": 4, "place_Å": "-0.84 -0.84 -1.40", "from_the_nearest_atom_with_the_most_spin_Å": 1.84, "neighbours": "1 Fe at 1.84 Å and 2 Ge at 1.90 to 1.97 Å", "spin_on_each_atom": {"HSE06": 0.036, "DD-PBE0": 0.037, "r²SCAN": 0.086, "PBEsol": 0.106}, "spin_in_its_sphere_in_HSE06": {"s": 0.002, "p": 0.023}, "isotropic_a_MHz": {"HSE06": -5.59, "DD-PBE0": -5.55, "r²SCAN": -6.41, "PBEsol": -2.47}, "core's_part_of_a_in_HSE06_MHz": 1.51, "axial_b_MHz": {"HSE06": -6.11, "DD-PBE0": -6.11, "r²SCAN": -6.06, "PBEsol": -6.43}, "principal_values_in_HSE06_MHz": [-17.8, 5.98, -4.95], "quadrupole_coupling_eQVzz/h_MHz": {"HSE06": 7.81, "DD-PBE0": 7.78, "r²SCAN": 7.13, "PBEsol": 6.46}, "η_in_HSE06": 0.52}, {"nucleus": "¹⁷O", "count": 2, "place_Å": "-1.33 1.33 0.00", "from_the_nearest_atom_with_the_most_spin_Å": 1.88, "neighbours": "1 Fe at 1.88 Å and 2 Ge at 1.91 Å", "spin_on_each_atom": {"HSE06": -0.017, "DD-PBE0": -0.016, "r²SCAN": 0.021, "PBEsol": 0.049}, "spin_in_its_sphere_in_HSE06": {"s": 0.001, "p": -0.021}, "isotropic_a_MHz": {"HSE06": -3.84, "DD-PBE0": -3.72, "r²SCAN": -3.23, "PBEsol": -0.58}, "core's_part_of_a_in_HSE06_MHz": -0.97, "axial_b_MHz": {"HSE06": 4.49, "DD-PBE0": 4.47, "r²SCAN": 3.31, "PBEsol": 2.65}, "principal_values_in_HSE06_MHz": [-11.8, 5.15, -4.9], "axis_of_b_in_HSE06": "0.71 -0.71 0.00", "quadrupole_coupling_eQVzz/h_MHz": {"HSE06": 8.75, "DD-PBE0": 8.74, "r²SCAN": 8.17, "PBEsol": 7.65}, "η_in_HSE06": 0.6}, {"nucleus": "⁷³Ge", "count": 2, "place_Å": "0.00 0.00 -2.89", "from_the_nearest_atom_with_the_most_spin_Å": 2.89, "neighbours": "6 O at 1.86 to 1.90 Å", "spin_on_each_atom": {"HSE06": 0.007, "DD-PBE0": 0.007, "r²SCAN": 0.007, "PBEsol": 0.004}, "spin_in_its_sphere_in_HSE06": {"s": 0.004, "p": 0.005}, "isotropic_a_MHz": {"HSE06": -4.36, "DD-PBE0": -4.33, "r²SCAN": -4.06, "PBEsol": -1.71}, "axial_b_MHz": {"HSE06": -0.31, "DD-PBE0": -0.31, "r²SCAN": -0.33, "PBEsol": -0.23}, "principal_values_in_HSE06_MHz": [-4.98, -4.05, -4.05], "axis_of_b_in_HSE06": "0.00 0.00 1.00", "quadrupole_coupling_eQVzz/h_MHz": {"HSE06": 14.1, "DD-PBE0": 14.2, "r²SCAN": 13.0, "PBEsol": 15.0}, "η_in_HSE06": 0.17}, {"nucleus": "¹⁷O", "count": 4, "place_Å": "-1.34 1.34 -2.87", "from_the_nearest_atom_with_the_most_spin_Å": 3.44, "neighbours": "3 Ge at 1.87 to 1.90 Å", "spin_on_each_atom": {"HSE06": 0.008, "DD-PBE0": 0.008, "r²SCAN": 0.013, "PBEsol": 0.016}, "spin_in_its_sphere_in_HSE06": {"s": 0.001, "p": 0.007}, "isotropic_a_MHz": {"HSE06": -1.7, "DD-PBE0": -1.71, "r²SCAN": -2.11, "PBEsol": -1.73}, "core's_part_of_a_in_HSE06_MHz": 0.37, "axial_b_MHz": {"HSE06": -0.56, "DD-PBE0": -0.56, "r²SCAN": -0.7, "PBEsol": -0.4}, "principal_values_in_HSE06_MHz": [-2.82, -1.19, -1.08], "axis_of_b_in_HSE06": "0.55 -0.55 0.64", "quadrupole_coupling_eQVzz/h_MHz": {"HSE06": 8.06, "DD-PBE0": 8.05, "r²SCAN": 7.89, "PBEsol": 7.69}, "η_in_HSE06": 0.14}, {"nucleus": "¹⁷O", "count": 2, "place_Å": "-3.04 3.04 0.00", "from_the_nearest_atom_with_the_most_spin_Å": 4.3, "neighbours": "3 Ge at 1.87 to 1.94 Å", "spin_on_each_atom": {"HSE06": -0.014, "DD-PBE0": -0.014, "r²SCAN": -0.009, "PBEsol": 0.001}, "spin_in_its_sphere_in_HSE06": {"p": -0.013}, "isotropic_a_MHz": {"HSE06": -0.14, "DD-PBE0": -0.11, "r²SCAN": 0.28, "PBEsol": 0.14}, "core's_part_of_a_in_HSE06_MHz": -0.74, "axial_b_MHz": {"HSE06": 0.8, "DD-PBE0": 0.78, "r²SCAN": 0.55, "PBEsol": 0.41}, "principal_values_in_HSE06_MHz": [1.46, -0.96, -0.91], "axis_of_b_in_HSE06": "0.71 -0.71 0.00", "quadrupole_coupling_eQVzz/h_MHz": {"HSE06": 8.42, "DD-PBE0": 8.41, "r²SCAN": 8.2, "PBEsol": 7.91}, "η_in_HSE06": 0.15}, {"nucleus": "⁷³Ge", "count": 4, "place_Å": "2.23 2.23 -1.43", "from_the_nearest_atom_with_the_most_spin_Å": 3.47, "neighbours": "6 O at 1.87 to 1.97 Å", "spin_on_each_atom": {"HSE06": 0.001, "DD-PBE0": 0.001, "r²SCAN": 0.001, "PBEsol": 0.0}, "spin_in_its_sphere_in_HSE06": {"s": 0.001, "p": 0.001}, "isotropic_a_MHz": {"HSE06": -0.74, "DD-PBE0": -0.73, "r²SCAN": -0.2, "PBEsol": 0.33}, "axial_b_MHz": {"HSE06": -0.08, "DD-PBE0": -0.08, "r²SCAN": -0.07, "PBEsol": -0.05}, "principal_values_in_HSE06_MHz": [-0.91, -0.68, -0.65], "axis_of_b_in_HSE06": "0.68 0.68 -0.29", "quadrupole_coupling_eQVzz/h_MHz": {"HSE06": -22.5, "DD-PBE0": -22.6, "r²SCAN": -20.4, "PBEsol": -17.5}, "η_in_HSE06": 0.91}, {"nucleus": "¹⁷O", "count": 8, "place_Å": "-0.85 3.55 -1.43", "from_the_nearest_atom_with_the_most_spin_Å": 3.92, "neighbours": "3 Ge at 1.88 to 1.91 Å", "spin_on_each_atom": {"HSE06": 0.002, "DD-PBE0": 0.002, "r²SCAN": 0.004, "PBEsol": 0.009}, "spin_in_its_sphere_in_HSE06": {"p": 0.002}, "isotropic_a_MHz": {"HSE06": -0.3, "DD-PBE0": -0.3, "r²SCAN": -0.29, "PBEsol": -0.26}, "core's_part_of_a_in_HSE06_MHz": 0.11, "axial_b_MHz": {"HSE06": -0.3, "DD-PBE0": -0.3, "r²SCAN": -0.38, "PBEsol": -0.59}, "principal_values_in_HSE06_MHz": [-0.89, 0.01, -0.01], "axis_of_b_in_HSE06": "-0.22 0.92 -0.33", "quadrupole_coupling_eQVzz/h_MHz": {"HSE06": 8.02, "DD-PBE0": 8.01, "r²SCAN": 7.81, "PBEsol": 7.67}, "η_in_HSE06": 0.11}], "agreement_between_methods": {"about": "Each is against HSE06. The overlap is 1 − Σ|s − s′|/Σ(|s| + |s′|) over all atoms, and is 1 where their spins are the same. The counts and the mean are over the shells above that have a principal value of 5 MHz or more in HSE06, and the mean is of the changes' sizes, in the principal value whose axis lies nearest to that of HSE06's largest. DD-PBE0 has nearly HSE06's share of exact exchange in this host, so their agreement is little test.", "DD-PBE0": {"overlap_of_the_atoms'_spins": 1.0, "shells_with_the_same_sign_of_a": "3 of 3", "same_strongest_shell": true, "mean_change_in_the_largest_principal_value_percent": 1}, "r²SCAN": {"overlap_of_the_atoms'_spins": 0.88, "shells_with_the_same_sign_of_a": "3 of 3", "same_strongest_shell": true, "mean_change_in_the_largest_principal_value_percent": 9}, "PBEsol": {"overlap_of_the_atoms'_spins": 0.71, "shells_with_the_same_sign_of_a": "3 of 3", "same_strongest_shell": true, "mean_change_in_the_largest_principal_value_percent": 32}}, "host_crystal": {"space_group": "P4_2/mnm", "primitive_cell_Å": ["0.0000 0.0000 2.8701", "4.4116 0.0000 0.0000", "0.0000 4.4116 0.0000"], "supercell_matrix": [[3, 0, 2], [-3, 2, 0], [-3, 0, 2]], "nearest_image_Å": 12.3}, "run_times": ["a rough start in PBEsol or PBEsol+U, an HSE06 relaxation, and the couplings in HSE06 and then in the three other methods, in VASP (144 atoms): 7,392 s on 16 vCPUs (Intel Xeon)."]}